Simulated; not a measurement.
{"formula": "Ca2AtBr3", "space_group": "R-3m", "property": "one free layer's structure and bands, and the energy to peel it off the crystal", "method": {"name": "r²SCAN+rVV10, with HSE06 for the gap that is marked so", "program": "dft", "known_error": "In our tests its exfoliation energies lay within the wide scatter of measurements for three crystals and 35% under the one measurement for a fourth, the gaps of 11 monolayers were on average a fifth narrower than tunnelling spectra give on a substrate (which itself narrows them), and the ionisation energies of three dichalcogenides were within 0.15 eV of the usual values on a substrate, so that with the narrow gaps their affinities came out 0.4 to 0.6 eV too large, while wide-gap BN's ionisation energy was 1.5 eV too small. Those tests were all without HSE06."}, "notes": ["The layer's other figures leave out spin–orbit coupling.", "The layer was relaxed with about 14 Å of vacuum between its images, keeping its symmetry, and wasn't tested for distortions or unstable vibrations. Its cell is converged to about 0.3% by its stress, with any steps made between relaxations in fixed cells.", "The space group and the ground state are the bulk crystal's, as are the sizes of the errors in the later notes, though their warnings about the method hold for the layer too.", "The remaining notes are on the crystal's structure and ground state.", "Nearly all the compounds of At from which the hull is built are copies of like elements' compounds, so a missing competing phase is likelier than usual.", "Spin–orbit coupling, left out unless a result names it, is strong in At. In our r²SCAN tests it raised four astatides' formation energies by 0.2 eV per At atom, lowered KAtF₄'s by as much, and narrowed the astatides' gaps by up to 0.9 eV.", "The gap of a halide in r²SCAN+rVV10 is typically 25 to 35% too narrow, by our tests.", "With spin–orbit coupling a gap in r²SCAN+rVV10 is usually too narrow, so it needn't be nearer the real one than the gap without."], "caution": "Some of these results are doubtful; see the notes after them.", "structure": {"free_layer": {"layer_group_in_its_standard_setting": "p-3m1", "cell": {"a": 8.592, "b": 8.592, "gamma": 120.0}, "columns": ["element", "x", "y", "height_Å"], "atoms": [["Ca", 0.0, 0.0, 0.0], ["Ca", 0.0, 0.5, 0.0], ["Ca", 0.5, 0.0, 0.0], ["Ca", 0.5, 0.5, 0.0], ["At", 0.3333, 0.6667, -2.031], ["At", 0.6667, 0.3333, 2.031], ["Br", 0.3356, 0.1678, -1.512], ["Br", 0.8322, 0.1678, -1.512], ["Br", 0.8322, 0.6644, -1.512], ["Br", 0.1678, 0.3356, 1.512], ["Br", 0.1678, 0.8322, 1.512], ["Br", 0.6644, 0.8322, 1.512]], "relaxed_in": "r²SCAN+rVV10"}, "bulk_crystal": {"cell": {"a": 8.592, "c": 20.07}, "sites": [["Ca", "3a", 0, 0, 0], ["Ca", "9e", 0.5, 0, 0], ["At", "6c", 0, 0, 0.2331], ["Br", "18h", 0.1649, 0.8351, 0.5913]], "relaxed_in": "r²SCAN+rVV10", "starting_structure": "a guess, made by putting other elements into another crystal's structure, with its cell estimated from like compounds, by learned potentials and a fit to DFT's volumes"}}, "values": {"exfoliation_energy_meV_per_Å2": 9.4, "exfoliation_energy_meV_per_atom": 50, "layer_band_gap_eV": 4.51, "layer_gap_is_direct": true, "layer_valence_top_at": "Γ", "layer_conduction_bottom_at": "Γ", "layer_band_gap_hse06_eV": 5.21, "layer_band_gap_with_spin_orbit_eV": 3.81, "layer_ionisation_energy_eV": 7.07, "layer_electron_affinity_eV": 2.56, "layer_magnetic_order": "none", "layer_thickness_between_outermost_nuclei_Å": 4.06, "layer_strain_when_freed_percent": 0.0, "layer_spacing_in_the_crystal_Å": 6.69, "shortest_contact_between_layers_Å": 4.04}, "ground_state": {"method": "r²SCAN+rVV10", "program": "dft", "energy_above_hull_meV_per_atom": 10, "magnetic_order": "none"}, "notes_on_the_results": {"notes": ["Where the edges lie is less sure than the gap, since other valleys may come close.", "In HSE06, by the DFT code, at the same positions and without spin–orbit coupling, the layer's gap is 5.21 eV, direct or nearly so. The crystal's gap in HSE06 is 4.72 eV.", "In the DFT code's r²SCAN+rVV10, the layer's gap is 3.81 eV with spin–orbit coupling and 4.51 eV without.", "The shortest contact between the crystal's layers is At–Br, which may be partly a chemical bond, unlike those in the van der Waals crystals of our tests."]}, "run_times": {"this_property": ["r²SCAN+rVV10 single point, 10 runs (12 atoms): from 23 s (9 k-points, cell with vacuum) to 47 s (36 k-points) on 4 vCPUs, summing to 6.5 min.", "r²SCAN+rVV10 relaxation in a fixed cell, 2 runs (12 atoms, 9 k-points, cell with vacuum): 2.0 min (3 steps) and 2.1 min (4 steps) on 4 vCPUs (Intel Xeon).", "r²SCAN+rVV10 single point with band energies, 4 runs (12 atoms, 9 k-points, cell with vacuum): from 13 s (bands at 16 k-points) to 74 s (bands at 43 k-points) on 16 vCPUs, summing to 2.4 min.", "HSE06 single point (12 atoms, 9 k-points, cell with vacuum): 24 s on 32 vCPUs (Intel Xeon).", "HSE06 single point (12 atoms, 16 k-points): 13 s on 16 vCPUs (AMD EPYC).", "r²SCAN+rVV10+SOC single point with band energies, 2 runs (12 atoms, 9 k-points, cell with vacuum): 56 s (bands at 7 k-points) and 3.0 min (with a search for the band edges over many further k-points) on 16 vCPUs.", "Together these used 2.7 vCPU-hours."]}}